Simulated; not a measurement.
{"formula": "BaFeSi4O10", "space_group": "P4/nmm", "property": "band gap", "method": {"name": "HSE06, without phonons or spin–orbit coupling", "program": "dft", "known_error": "In our tests on 44 magnetic insulators of 3d metals, HSE06 missed the measured gap, mostly an edge of absorption, by 0.7 eV on average, and was usually too wide."}, "notes": ["The least direct gap is taken within one spin.", "Excitations within a partly filled d shell can absorb light far below this gap.", "The remaining notes are on the crystal's structure and ground state.", "r²SCAN+U can choose the wrong magnetic order, or give one to a crystal that really has none."], "caution": "The crystal's structure or ground state is in some doubt; see the notes after the results.", "values": {"band_gap_eV": 4.06, "gap_type": "between opposite spins", "valence_top_at": "Z", "conduction_bottom_at": "Γ", "least_direct_gap_eV": 4.3, "least_direct_gap_at": "Γ", "sizes_of_the_largest_moments_within_atomic_spheres_μB": {"Fe": 3.45}}, "structure": {"origin_choice": 2, "cell": {"a": 7.619, "c": 7.926}, "sites": [["Ba", "2a", 0.75, 0.25, 0], ["Fe", "2c", 0.25, 0.25, 0.1771], ["Si", "8j", 0.0422, 0.0422, 0.695], ["O", "4e", 0, 0, 0.5], ["O", "8i", 0.25, 0.0032, 0.7286], ["O", "8j", 0.0659, 0.0659, 0.1702]], "relaxed_in": "r²SCAN+U (U = 2.5 eV on Fe)", "starting_structure": "a calculated one from the Open Quantum Materials Database"}, "ground_state": {"method": "r²SCAN+U", "program": "dft", "energy_above_hull_meV_per_atom": 10, "band_gap_eV": 3.48, "magnetic_order": "ferromagnetic", "kind_of_order_is_decided_in_this_method": false}, "notes_on_the_results": {"notes": ["The valence top is in the minority spin, and the conduction bottom in the other.", "The remaining notes are on the crystal's structure and ground state.", "The crystal lies 10 meV per atom above another structure of this formula, a measured one (COD 9000418) in space group P4/ncc.", "The magnetic order is undecided, since the lowest states are too close to rank with confidence.", "The gap depends on the order: in r²SCAN+U and on the same k-points, another state, with opposed spins and no net moment, has a gap that is 0.16 eV wider."]}, "run_times": {"this_property": ["HSE06 single point with band energies (32 atoms, 3×3×3 k-mesh, bands at 7 k-points, spin-polarised): 77 s on 16 vCPUs (AMD EPYC)."]}}